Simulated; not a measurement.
{"formula": "Zr4SnC2Bi", "space_group": "P-6m2", "property": "Bader charges", "method": {"name": "r²SCAN, with Bader's analysis of the density", "program": "our DFT code", "known_error": "In our tests on over 100 crystals, our DFT code's and VASP's mean charges of an element differed by 0.01 e in the median, and by about 0.3 e at most, in perchlorates, where our DFT code's match a calculation with all the electrons."}, "notes": ["A Bader charge is not an oxidation state: in a salt it's usually smaller, and in an alloy it also counts how the atoms share the space.", "Our own script averages the atoms' charges, and gives any maximum of the density on a bond between two like atoms of a non-metal or metalloid to those atoms.", "Electrons between the atoms, as in an electride, count as an atom's unless the density has a maximum there.", "The values leave out spin–orbit coupling."], "structure": {"cell": {"a": 3.422, "c": 14.567}, "sites": [["Zr", "2g", 0, 0, 0.3328], ["Zr", "2h", "1/3", "2/3", 0.1652], ["Sn", "1a", 0, 0, 0], ["C", "2i", "2/3", "1/3", 0.2496], ["Bi", "1d", "1/3", "2/3", 0.5]], "relaxed_in": "r²SCAN", "starting_structure": "a calculated one from the Open Quantum Materials Database"}, "values": {"mean_charges_e": {"Zr": 1.6, "Sn": -1.01, "C": -2.23, "Bi": -0.93}, "mean_basin_volumes_Å3": {"Zr": 14.3, "Sn": 29.6, "C": 15.3, "Bi": 30.1}}, "ground_state": {"method": "r²SCAN", "program": "our DFT code", "energy_above_hull_meV_per_atom": 22, "magnetic_order": "none"}, "run_times": {"this_property": ["Our DFT code, r²SCAN single point with Bader charges (8 atoms, 900 k-points): 26 s on 4 vCPUs (AMD EPYC)."]}}